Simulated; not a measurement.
{"formula": "BaSr11Al4O16F4", "space_group": "P422", "property": "relaxed structure and formation energy", "method": {"name": "r²SCAN", "program": "dft", "known_error": "On oxides and halides in our tests, it missed measured formation enthalpies by 0.07 eV per atom and volumes by 1% on average. Its competing phases and elements may have used any of our builds. Put on one zero, their energies agreed within 0.13 meV per atom in nine of ten, but about one magnetic run in fifty ended in another state."}, "notes": ["A learned potential took the relaxation's first steps, and DFT finished it. No distortion of lower symmetry was looked for, except any that an order of spins or orbitals brings, so the crystal may be unstable against one.", "The hull is built from a list of measured and predicted phases of these elements, in the same method. Most of those were relaxed by a learned potential and then loosely by DFT, which in a few left the potential's cell as it was.", "A label such as Sr1 counts that element's sites, in the structure's order.", "Our list of phases has no other structure of this formula, so none was compared.", "The relaxed crystal is itself among the listed phases, one from the Materials Project.", "The gap in r²SCAN is typically 20 to 30% too narrow, by our tests."], "caution": "Some of these results are doubtful; see the notes after them.", "structure": {"cell": {"a": 6.794, "c": 11.163}, "sites": [["Ba", "1a", 0, 0, 0], ["Sr", "1b", 0, 0, 0.5], ["Sr", "1c", 0.5, 0.5, 0], ["Sr", "1d", 0.5, 0.5, 0.5], ["Sr", "8p", 0.1689, 0.3327, 0.2513], ["Al", "2e", 0.5, 0, 0], ["Al", "2f", 0.5, 0, 0.5], ["O", "8p", 0.1423, 0.3586, 0.6015], ["O", "8p", 0.1447, 0.3625, 0.8972], ["F", "2g", 0, 0, 0.2566], ["F", "2h", 0.5, 0.5, 0.2535]], "relaxed_in": "r²SCAN", "before_relaxation": {"source": "a calculated one from the Materials Project", "space_group": "P422", "cell": {"a": 6.879, "c": 11.293}, "sites": [["Ba", "1a", 0, 0, 0], ["Sr", "1b", 0, 0, 0.5], ["Sr", "1c", 0.5, 0.5, 0], ["Sr", "1d", 0.5, 0.5, 0.5], ["Sr", "8p", 0.1695, 0.332, 0.2508], ["Al", "2e", 0.5, 0, 0], ["Al", "2f", 0.5, 0, 0.5], ["O", "8p", 0.1421, 0.3584, 0.6017], ["O", "8p", 0.1443, 0.3627, 0.8971], ["F", "2g", 0, 0, 0.2544], ["F", "2h", 0.5, 0.5, 0.2506]]}}, "values": {"formation_energy_eV_per_atom": -3.354, "energy_above_hull_meV_per_atom": 1, "cohesive_energy_eV_per_atom": 5.72, "band_gap_eV": 5.1, "density_g_per_cm3": 4.97, "volume_Å3_per_atom": 14.31, "magnetic_order": "none", "dimensions_of_bonding": 3, "is_polar": false, "nearest_neighbours_Å": {"Al–O": 1.77, "Sr–O": 2.46, "Sr–F": 2.52, "Ba–F": 2.86}, "neighbours": {"Ba": "2 F at 2.86 Å and 8 O at 2.89 Å", "Sr1, Sr2 and Sr3": "2 F at 2.72 to 2.83 Å and 8 O at 2.83 to 2.86 Å", "Sr4": "6 O at 2.46 to 2.71 Å and 2 F at 2.52 and 2.54 Å", "Al1 and Al2": "4 O at 1.77 to 1.78 Å [AlO₄ tetrahedron, angles 100 to 117°]", "O1": "1 Al at 1.77 Å and 5 Sr at 2.46 to 2.86 Å", "O2": "1 Al at 1.78 Å, 4 Sr at 2.47 to 2.83 Å and 1 Ba at 2.89 Å", "F1": "5 Sr (4 at 2.54 and 1 at 2.72 Å) and 1 Ba at 2.86 Å", "F2": "6 Sr (4 at 2.52, 1 at 2.75 and 1 at 2.83 Å)"}, "shortest_distances_of_other_pairs_Å": {"Sr–Al": 3.21, "Sr–Sr": 3.23, "Ba–Al": 3.4, "Ba–Sr": 3.78}, "lowest_mixture_of_other_formulas": [{"formula": "Sr3AlO4F", "space_group": "I4/mcm", "share_of_atoms": 0.75, "formation_energy_eV_per_atom": -3.352, "structure_is_from": "the Materials Project"}, {"formula": "BaSr2AlO4F", "space_group": "I4/mcm", "share_of_atoms": 0.25, "formation_energy_eV_per_atom": -3.364, "structure_is_from": "our own calculations"}], "energy_above_that_mixture_meV_per_atom": 1}, "notes_on_the_results": {"notes": ["Through its 8 O and 2 F, Ba shares faces with 8 Sr, edges with 4 Sr and 4 Al, and corners with 10 Sr. Through its 6 to 8 O and 2 F, each Sr shares faces with 0 to 1 Ba and 8 Sr, edges with 0 to 4 Ba, 0 to 4 Sr and 2 to 4 Al, and corners with 0 to 2 Ba, 5 to 10 Sr and 0 to 2 Al. Through its 4 O, Al1 shares edges with 2 Ba and 6 Sr, and corners with 4 Sr. Through its 4 O, Al2 shares edges with 8 Sr, and corners with 4 Sr.", "The formation energy is relative to bcc Ba, fcc Sr (ferromagnetic in r²SCAN, unlike the real metal; the moments lower that metal by about 8 meV per Sr atom), fcc Al, O₂ molecules and F₂ molecules.", "No moments survive from a start with parallel spins.", "Whether the band gap is direct is left open, since the calculated cell is nearly 2 copies of a smaller one, whose bands it folds together."]}, "run_times": {"relaxation_and_ground_state": ["The learned potential PET-MAD, first guess at the structure, which DFT may not use (36 atoms): 12 s on 4 vCPUs (Intel Xeon).", "r²SCAN single point (36 atoms, 16 k-points, spin-polarised): 33 s on 4 vCPUs (AMD EPYC).", "r²SCAN single point (36 atoms, 72 k-points): 17 s on 16 vCPUs (AMD EPYC).", "r²SCAN relaxation (36 atoms, 16 k-points, 5 steps): 17 s on 16 vCPUs (AMD EPYC).", "r²SCAN single point with band energies, 2 runs (36 atoms, 16 k-points): 16 s (bands at 15 k-points) and 20 s (bands at 34 k-points) on 16 vCPUs (AMD EPYC).", "Together these used 22 vCPU-minutes."]}}